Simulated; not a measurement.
{"formula": "CrV2O6", "space_group": "Pc", "property": "effective masses", "method": {"name": "r²SCAN+U without spin–orbit coupling or phonons, as the bare bands' conductivity masses, averaged over each edge's carriers at 300 K", "program": "The DFT code and BoltzTraP2 26.3.1"}, "notes": ["A carrier's mass is the harmonic mean over directions.", "The distance to the next band is the least at one k-point, among the states within 0.1 eV of the edge.", "A density-of-states mass is that of one band with both spins which would hold as many carriers.", "The moments are held in their order, which a real crystal may have lost at 300 K. Another order, even of nearly the same energy, can halve or double a heavy mass.", "These masses can depend strongly on the U, and with the same U two codes differed by a quarter in one of our tests. Real carriers in such a crystal may hop as small polarons, which are left out.", "Coordinates of k are in the reciprocal axes of the conventional cell.", "The remaining notes are on the crystal's structure and ground state.", "In our tests on oxides, the gap in r²SCAN with a U missed measured ones by 0.5 eV on average, and was about as often too wide as too narrow.", "r²SCAN+U can choose the wrong magnetic order, or give one to a crystal that really has none.", "With a U, an order of the d orbitals can distort a crystal far more than it really does."], "caution": "Some of these results are doubtful; see the notes after them.", "values": {"electron_mass_mₑ": 3.5, "electron_masses_by_direction_mₑ": {"along b": 2.7, "at 9° from a": 3.0, "at 9° from the normal to the ab plane": 6.5}, "electron_density_of_states_mass_mₑ": 5.9, "effective_density_of_conduction_states_at_300_K_per_cm3": 3.6e+20, "conduction_bottom_at": "near k = (0.29, 0.23, −0.29)", "distance_to_the_next_conduction_band_of_its_spin_eV": 0.0, "distance_to_the_conduction_bottom_of_the_other_spin_eV": 0.45, "hole_mass_mₑ": 6.5, "hole_masses_by_direction_mₑ": {"at 8° from the normal to the bc plane": 4.6, "along b": 8.1, "at 8° from c": 8.4}, "hole_density_of_states_mass_mₑ": 6.8, "effective_density_of_valence_states_at_300_K_per_cm3": 4.5e+20, "valence_top_at": "zone-boundary point k = (0, 0.5, 0)", "distance_to_the_next_valence_band_of_its_spin_eV": 0.0, "distance_to_the_valence_top_of_the_other_spin_eV": 1.03}, "structure": {"cell": {"a": 4.529, "b": 4.522, "c": 9.808, "beta": 117.08}, "sites": [["Cr", "2a", 0, 0.2366, 0], ["V", "2a", 0.3284, 0.2049, 0.3316], ["V", "2a", 0.6534, 0.3012, 0.6601], ["O", "2a", 0.03, 0.047, 0.8288], ["O", "2a", 0.3158, 0.4525, 0.505], ["O", "2a", 0.3685, 0.0441, 0.1683], ["O", "2a", 0.6349, 0.4422, 0.8236], ["O", "2a", 0.6979, 0.0595, 0.5027], ["O", "2a", 0.9689, 0.449, 0.1673]], "relaxed_in": "r²SCAN+U (U = 1 eV on Cr and 1 eV on V)", "starting_structure": "a guess, made by putting other elements into another crystal's structure, and relaxing or resizing it with learned potentials"}, "ground_state": {"method": "r²SCAN+U", "program": "dft", "energy_above_hull_meV_per_atom": 30, "magnetic_order": "ferromagnetic"}, "notes_on_the_results": {"notes": ["HSE06 puts the conduction bottom near k = (0.25, 0.2, −0.23), so the electrons' masses may differ from these.", "HSE06 puts the valence top near k = (0.33, 0, 0), so the holes' masses may differ from these.", "The gap of these bands, 0.65 eV, is well under HSE06's, 2.00, but HSE06 can overstate the gaps of such compounds, so either may be the nearer.", "The remaining notes are on the crystal's structure and ground state.", "The crystal's relaxation began in space group P2_1/c with 18 atoms in the primitive cell, and didn't keep that symmetry."], "on_the_method": {"known_error": "We have no test on magnets or on bands as narrow as its electrons' and holes', whose masses depend strongly on the functional and the U, and whose real carriers often hop as small polarons."}}, "run_times": {"this_property": ["r²SCAN+U single point with band energies, 6 runs (18 atoms, 192 k-points, spin-polarised): from 18 s (bands at 1 k-point) to 81 s (bands at 320 k-points) on 16 vCPUs (AMD EPYC), summing to 5.4 min.", "BoltzTraP2, band interpolation and Boltzmann transport (18 atoms, 10 bands, 601 irreducible k-points): 9 s on 4 vCPUs (AMD EPYC).", "Together these used 87 vCPU-minutes."]}}